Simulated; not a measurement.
{"formula": "Mo3Os", "space_group": "Pm-3n", "property": "Bader charges", "method": {"name": "r²SCAN, with Bader's analysis of the density", "program": "our DFT code", "known_error": "In our tests on over 100 crystals, our DFT code's and VASP's mean charges of an element differed by 0.01 e in the median, and by about 0.3 e at most, in perchlorates, where our DFT code's match a calculation with all the electrons."}, "notes": ["A Bader charge is not an oxidation state: in a salt it's usually smaller, and in an alloy it also counts how the atoms share the space.", "Our own script averages the atoms' charges, and gives any maximum of the density on a bond between two like atoms of a non-metal or metalloid to those atoms.", "Electrons between the atoms, as in an electride, count as an atom's unless the density has a maximum there.", "The values leave out spin–orbit coupling."], "values": {"mean_charges_e": {"Mo": 0.45, "Os": -1.36}, "mean_basin_volumes_Å3": {"Mo": 14.1, "Os": 19.1}}, "structure": {"cell": {"a": 4.97}, "sites": [["Mo", "6c", 0.25, 0, 0.5], ["Os", "2a", 0, 0, 0]], "relaxed_in": "r²SCAN", "starting_structure": "a measured one from the Crystallography Open Database"}, "ground_state": {"method": "r²SCAN", "program": "our DFT code", "energy_above_hull_meV_per_atom": 26, "magnetic_order": "none"}, "run_times": {"this_property": ["Our DFT code, r²SCAN single point with Bader charges (8 atoms, 686 k-points): 21 s on 4 vCPUs (AMD EPYC)."]}}